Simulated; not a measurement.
{"formula": "Zn2NBr", "space_group": "Pna2_1", "property": "dielectric response", "method": {"name": "r²SCAN perturbation theory, at 0 K", "program": "dft", "known_error": "In our tests against measurements, in r²SCAN, electronic permittivities of main-group and closed-shell compounds were typically 4% too high (65 crystals), and static ones from 20 to 40 were 16% off (20, mostly measured at room temperature)."}, "notes": ["The indices and the reflectance, at normal incidence, hold well below the gap and above the vibrations, and the polarisability is by Clausius and Mossotti's relation. A single permittivity is a mean over directions, and the single index and the reflectance follow from the mean electronic permittivity. The principal indices are listed lowest first, and the birefringence is their spread.", "Tensors have x along a and y in the plane of a and b, and a Born tensor is that of the atom at its site's listed position, with a row for each direction of the field. An element's sites are numbered in the structure's order.", "The listed frequencies are harmonic, at Γ and transverse, with each degenerate set given once. Stability away from Γ wasn't calculated.", "The static permittivity is for a cell that keeps its shape, so it leaves out any part from a piezoelectric strain.", "The remaining notes are on the crystal's structure and ground state.", "The gap in r²SCAN is typically 20 to 30% too narrow, by our tests."], "caution": "Some of these results are doubtful; see the notes after them.", "structure": {"cell": {"a": 6.207, "b": 7.639, "c": 6.087}, "sites": [["Zn", "4a", 0.0076, 0.0118, 0], ["Zn", "4a", 0.1252, 0.6789, 0.2236], ["N", "4a", 0.0726, 0.1275, 0.7384], ["Br", "4a", 0.0845, 0.6156, 0.7423]], "relaxed_in": "r²SCAN", "starting_structure": "a calculated one from the Materials Project"}, "values": {"static_permittivity": 20.8, "electronic_permittivity": 4.84, "ionic_permittivity": 15.9, "refractive_index": 2.2, "principal_refractive_indices": [2.166, 2.211, 2.225], "birefringence": 0.059, "reflectance_below_the_gap": 0.141, "electronic_polarisability_Å3_per_formula_unit": 9.68, "static_permittivity_tensor": [[10.7, 0, 0], [0, 12.4, 0], [0, 0, 39.2]], "electronic_permittivity_tensor": [[4.69, 0, 0], [0, 4.89, 0], [0, 0, 4.95]], "born_charges_e": [{"site": "Zn1", "mean": 1.77, "tensor": [[1.49, 0.36, 0.05], [0.33, 1.65, -0.28], [0.08, -0.28, 2.15]]}, {"site": "Zn2", "mean": 2.05, "tensor": [[2.13, 0.02, 0.02], [-0.02, 2.23, 0.06], [0.02, 0.04, 1.79]]}, {"site": "N", "mean": -2.18, "tensor": [[-2.2, -0.14, -0.02], [0.14, -2.16, -0.04], [0.03, 0.05, -2.18]]}, {"site": "Br", "mean": -1.63, "tensor": [[-1.42, -0.11, 0.03], [-0.13, -1.73, -0.03], [0.03, -0.04, -1.76]]}], "infrared_active_frequencies_cm-1": [14, 46, 58, 68, 74, 76, 87, 91, 94, 96, 105, 110, 112, 112, 118, 128, 142, 148, 151, 181, 182, 184, 275, 352, 573, 595, 632, 632, 637, 648, 666, 685, 719], "permittivity_that_each_adds": [1.45, 9.65, 0.0, 0.04, 0.11, 0.08, 1.42, 0.09, 1.3, 0.0, 0.14, 0.4, 0.0, 0.06, 0.11, 0.0, 0.2, 0.0, 0.01, 0.07, 0.09, 0.05, 0.03, 0.01, 0.0, 0.17, 0.0, 0.0, 0.01, 0.06, 0.15, 0.06, 0.17], "other_optical_frequencies_cm-1": [12, 34, 55, 84, 110, 130, 137, 151, 257, 572, 642, 709], "highest_polar_longitudinal_frequency_cm-1": 756}, "ground_state": {"method": "r²SCAN", "program": "dft", "energy_above_hull_meV_per_atom": 0, "magnetic_order": "none"}, "notes_on_the_results": {"notes": ["Of the 15.9 that the ions add to the mean permittivity, 9.65 comes from the vibration at 46 cm⁻¹ (kinetic energy 59% Br and 41% Zn), 1.45 from that at 14 cm⁻¹ (99% Zn) and 1.42 from that at 87 cm⁻¹ (64% Br and 35% Zn). The polar vibrations' mean frequency, weighted by what each adds and taken over inverse squares, is 36 cm⁻¹.", "The lowest optical vibration's kinetic energy is 96% Zn, and the highest one's 81% N and 19% Zn.", "The lowest frequency is too near zero to tell whether the crystal would distort, since for such a vibration a real one under 20 cm⁻¹ can't be told from an imaginary one."]}, "run_times": {"this_property": ["r²SCAN DFPT Γ-point phonons, permittivity and Born charges with their ground state (16 atoms, 54 k-points, further k-points of its own for the field's response): 52 s on 16 vCPUs (AMD EPYC).", "r²SCAN DFPT Γ-point phonons with their ground state (16 atoms, 200 k-points): 1.7 min on 16 vCPUs (AMD EPYC).", "Together these used 41 vCPU-minutes."]}}